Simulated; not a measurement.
{"formula": "Cs2KMoCl6", "space_group": "Fm-3m", "property": "orbital make-up of the electronic states", "method": {"name": "r²SCAN+U+rVV10 (U = 2.7 eV on Mo), with Löwdin's projections of the states", "program": "our DFT code", "known_error": "In our tests on eleven compounds of Cr to Ni, VASP's U, which acts on other orbitals than our DFT code's, gave the d states 1 to 9 points more of the valence edge, in one made the lowest empty state another band's, and moved the d states' centre up by up to 0.4 eV and the anion's p down by up to 0.6 in the five where those were compared, while another choice of orbitals often changes a share by 10 to 60% of itself."}, "notes": ["Our DFT code projects the states on free atoms' orbitals, made orthogonal by Löwdin's method, and our own script averages over energy, so counts and shares are approximate.", "A shell's centre is the mean energy of the middle 80% of its filled states, over all its element's atoms, and its marks are the means around their 10% and 90% points. Its count includes its share of the bonds, so a formally empty shell has one too.", "Energies are from the valence-band top, and states are counted down to −17 eV. A shell may have gaps between its marks, so its centre is a mean and needn't be a level. Weight in a distant band can pull a mark far out, and the centre too.", "The U lowers the filled states of the shell that it acts on and raises the empty ones, so these figures depend on its size.", "The shares of the highest filled and the lowest empty state are means over any states that are degenerate with them. Those within 0.3 eV can differ, since a flatter band nearby can outweigh that state.", "The rest of the states lies in shells that aren't named, such as most elements' outer s, or in no orbital, as between the atoms. Most metals' empty p shells aren't projected on, so their neighbours' counts and shares take in part of that weight.", "The empty d shell of Cs isn't projected on, so the other atoms' shares take in part of that weight.", "These states are calculated without spin–orbit coupling, which would split Cs 5p.", "The remaining notes are on the crystal's structure and ground state.", "r²SCAN+U+rVV10 can choose the wrong magnetic order, or give one to a crystal that really has none."], "caution": "The crystal's structure or ground state is in some doubt; see the notes after the results.", "structure": {"cell": {"a": 10.754}, "sites": [["Cs", "8c", 0.25, 0.25, 0.25], ["K", "4a", 0, 0, 0], ["Mo", "4b", 0.5, 0.5, 0.5], ["Cl", "24e", 0.2711, 0, 0]], "relaxed_in": "r²SCAN+U+rVV10 (U = 2.7 eV on Mo)", "starting_structure": "a calculated one from the Materials Project"}, "values": {"filled_shells": {"Cs 5p": {"electrons_per_atom": 6.0, "centre_eV": -6.86, "lower_mark_eV": -6.9, "upper_mark_eV": -6.8}, "K 3p": {"electrons_per_atom": 6.0, "centre_eV": -11.9, "lower_mark_eV": -12.2, "upper_mark_eV": -11.9}, "Mo 4d": {"electrons_per_atom": 4.5, "centre_eV": -2.47, "lower_mark_eV": null, "upper_mark_eV": -0.1}, "Cl 3p": {"electrons_per_atom": 5.6, "centre_eV": -2.04, "lower_mark_eV": -3.5, "upper_mark_eV": -1.0}}, "shares_within_0.3_eV_of_the_valence_band_top_percent": {"Mo 4d": 48, "Cl 3p": 48, "the rest": 3}, "shares_within_0.3_eV_of_the_conduction_band_bottom_percent": {"Mo 4d": 61, "Cl 3p": 26, "the rest": 13}, "shares_of_the_highest_filled_state_percent": {"Cl 3p": 52, "Mo 4d": 47, "the rest": 1}, "shares_of_the_lowest_empty_state_percent": {"Mo 4d": 61, "Cl 3p": 21, "the rest": 18}}, "ground_state": {"method": "r²SCAN+U+rVV10", "program": "our DFT code", "energy_above_hull_meV_per_atom": 0, "magnetic_order": "antiferromagnetic"}, "notes_on_the_results": {"notes": ["Part of Mo 4d lies far down, among the s bands, which pull its lower mark down to −6.0 eV, so that isn't given as a value.", "The highest energy at which Cs 5p holds most of the states is −6.76 eV, and the next band begins 2.65 eV above that. The highest energy at which K 3p holds most of the states is −11.86 eV, and the next band begins 4.85 eV above that.", "The remaining notes are on the crystal's structure and ground state.", "The spins lie 7.6 Å or more apart and hardly couple, so they would be paramagnetic at all but the lowest temperatures.", "The gap in r²SCAN+U+rVV10 may be too narrow, but a U on Mo or W can also open a gap in a crystal that is really a metal."]}, "run_times": {"this_property": ["Our DFT code, r²SCAN+U+rVV10 single point with density of states (20 atoms, 48 k-points, 384-point k-mesh for the density of states, spin-polarised): 57 s on 16 vCPUs (Intel Xeon)."]}}